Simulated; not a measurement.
{"formula": "C9H10BrNO4S", "space_group": "P-1", "property": "refractive index and optical absorption", "method": {"name": "r²SCAN+rVV10 by independent particles, moved to HSE06's gap, without excitons, local fields, phonons or spin–orbit coupling", "program": "dft", "known_error": "In our tests on three crystals of molecules or rare-gas atoms the refractive index was 6 to 9% too high, partly because their relaxed cells are denser than the measured ones."}, "notes": ["Local fields, which are strong in a molecule or a molecular ion, would lower the index most along its bonds, and can halve the birefringence, though they hardly changed a carbonate's.", "The onsets rest on HSE06's gap, which is too narrow in such crystals, and leave out excitons, which lower a real edge and so take back much of that error, or reverse it. In our two tests, that gap lay 0.3 and 0.4 eV above the measured edge of absorption.", "Coordinates of k are in the reciprocal axes of the conventional cell.", "The remaining notes are on the crystal's structure and ground state.", "In a crystal of molecules, the gap in r²SCAN+rVV10 was typically 35 to 45% narrower than by G₀W₀ in our tests."], "values": {"refractive_index_at_long_wavelengths": 1.73, "electronic_permittivity": 2.98, "refractive_index_at_589_nm": 1.76, "refractive_index_at_589_nm_by_polarisation": {"at 45° from c": 1.6, "at 40° from b": 1.8, "at 48° from c": 1.88}, "birefringence_at_long_wavelengths": 0.241, "birefringence_at_589_nm": 0.278, "abbe_number": 28, "onset_of_direct_absorption_at_1_per_μm_eV": 4.81, "onset_above_band_gap_eV": 0.08, "onset_of_direct_absorption_at_10_per_μm_eV": 4.86, "direct_absorption_at_589_nm_per_μm": 0, "efficiency_of_an_ideal_solar_cell_0.5_μm_thick_by_direct_absorption_percent": 0.0}, "structure": {"cell": {"a": 5.954, "b": 6.741, "c": 13.806, "alpha": 85.89, "beta": 80.3, "gamma": 84.91}, "sites": [["C", "2i", 0.0281, 0.1711, 0.1416], ["C", "2i", 0.0599, 0.8433, 0.2208], ["C", "2i", 0.137, 0.0336, 0.2014], ["C", "2i", 0.1226, 0.2125, 0.8194], ["C", "2i", 0.158, 0.8848, 0.8957], ["C", "2i", 0.1853, 0.3301, 0.5612], ["C", "2i", 0.2344, 0.0745, 0.8781], ["C", "2i", 0.299, 0.2287, 0.4702], ["C", "2i", 0.3707, 0.7844, 0.6511], ["H", "2i", 0.0846, 0.3201, 0.1268], ["H", "2i", 0.0824, 0.8566, 0.4353], ["H", "2i", 0.1792, 0.3614, 0.8044], ["H", "2i", 0.1927, 0.4905, 0.5462], ["H", "2i", 0.2773, 0.0755, 0.2343], ["H", "2i", 0.1939, 0.7546, 0.6519], ["H", "2i", 0.2885, 0.2862, 0.6192], ["H", "2i", 0.3791, 0.1144, 0.9086], ["H", "2i", 0.3895, 0.9437, 0.6515], ["H", "2i", 0.436, 0.7064, 0.7138], ["O", "2i", 0.1396, 0.4765, 0.2856], ["O", "2i", 0.2173, 0.1013, 0.4324], ["O", "2i", 0.4173, 0.7247, 0.3002], ["O", "2i", 0.5026, 0.2955, 0.438], ["N", "2i", 0.0509, 0.7211, 0.4137], ["S", "2i", 0.1861, 0.6754, 0.3038], ["Br", "2i", 0.3178, 0.6913, 0.9711]], "relaxed_in": "r²SCAN+rVV10", "starting_structure": "a measured one from the Crystallography Open Database"}, "ground_state": {"method": "r²SCAN+rVV10", "program": "dft", "energy_above_hull_meV_per_atom": 276, "magnetic_order": "none"}, "notes_on_the_results": {"notes": ["Every transition is moved up by 0.83 eV, which makes the least direct gap 4.81 eV, as in HSE06. The band gap in HSE06 is 4.73 eV, and without phonons nothing is absorbed between the two.", "The transition across r²SCAN+rVV10's least direct gap, at the zone-boundary point k = (0.5, 0, 0.5), is forbidden or nearly so: its Kane energy 2|p|²/m is under 0.01 eV. The first transition at that point whose mean Kane energy is 1 eV or more lies 0.12 eV higher. But absorption is strong just above that gap, so the transition across the least direct gap doesn't describe the edge.", "Some polarisation reaches 1 per μm at 4.81 eV, and at 5.43 eV all of them do, a spread of 0.62 eV. The first polarisation lies at 44° from c and the last at 49° from c, 87° apart.", "Up to 12 eV, the mean ε₂, smoothed by 0.1 eV, has 8 peaks, of which the lowest in energy and the most prominent are 2.6 at 5.0 eV, 3.3 at 5.7 eV, 2.7 at 8.9 eV and 2.9 at 11.1 eV.", "The remaining notes are on the crystal's structure and ground state.", "Its volume ends 6% smaller than in the measured structure from which it began. The calculation leaves out thermal and zero-point expansion."]}, "run_times": {"this_property": ["HSE06 single point with band energies (52 atoms, 16 k-points, bands at 5 k-points): 38 s on 32 vCPUs (Intel Xeon).", "r²SCAN+rVV10 single point with independent-particle optics (52 atoms, 36 k-points, 217 bands, k·p interpolation between the k-points): 48 s on 16 vCPUs (Intel Xeon).", "r²SCAN+rVV10 single point with independent-particle optics (52 atoms, 36 k-points, 1 k-point for the optics, 80 empty bands): 48 s on 16 vCPUs (Intel Xeon).", "Together these used 46 vCPU-minutes."]}}